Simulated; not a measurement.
{"formula": "Ca3Cd4ZnO8", "space_group": "C2/m", "property": "band gap", "method": {"name": "HSE06, without phonons or spin–orbit coupling, but for the values that name the coupling", "program": "dft", "known_error": "In our tests on 31 oxides and halides of Zn, Cd, Ga, In, Ge, Sn or Sb, HSE06's gap was nearly always narrower than the measured one, by 0.55 eV on average."}, "notes": ["Whether the gap is direct is left open, since the calculated cell is nearly 4 copies of a smaller one, whose bands it folds together."], "values": {"band_gap_eV": 2.44, "gap_type": null, "least_direct_gap_eV": null, "band_gap_with_spin_orbit_eV": 2.44}, "structure": {"cell": {"a": 11.456, "b": 6.626, "c": 6.593, "beta": 124.48}, "sites": [["Ca", "2a", 0, 0, 0], ["Ca", "4f", 0.25, 0.25, 0.5], ["Cd", "2c", 0, 0, 0.5], ["Cd", "2d", 0, 0.5, 0.5], ["Cd", "4e", 0.25, 0.25, 0], ["Zn", "2b", 0, 0.5, 0], ["O", "4i", 0.2385, 0, 0.7384], ["O", "4i", 0.2478, 0, 0.2496], ["O", "8j", 0.0006, 0.2684, 0.2329]], "relaxed_in": "r²SCAN", "starting_structure": "a calculated one from the Alexandria database"}, "ground_state": {"method": "r²SCAN", "program": "dft", "energy_above_hull_meV_per_atom": 46, "band_gap_eV": 1.55, "magnetic_order": "none"}, "notes_on_the_results": {"notes": ["Spin–orbit coupling doesn't change the gap in r²SCAN on this structure, and so is taken not to change HSE06's."]}, "run_times": {"this_property": ["HSE06 single point with band energies (16 atoms, 48 k-points, bands at 3 k-points): 31 s on 16 vCPUs (Intel Xeon).", "r²SCAN+SOC single point with band energies (16 atoms, 48 k-points, with a search for the band edges over many further k-points): 9 s on 16 vCPUs (AMD EPYC).", "Together these used 11 vCPU-minutes.", "Of these, the runs added for a study of the band edges with spin–orbit coupling (methods run: r²SCAN+SOC) used 2.4 vCPU-minutes.", "A calculation may also rest on runs that weren't added for it."]}}